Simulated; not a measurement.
{"formula": "LaSc3Se6", "space_group": "P2_1/m", "property": "spin–orbit splittings at the band edges", "method": {"name": "r²SCAN with spin–orbit coupling", "program": "dft", "known_error": "In our tests on 11 semiconductors with no atom heavier than tellurium, r²SCAN's split-off energies were typically 5% under the measured ones (in Carrier and Wei, arXiv:cond-mat/0403409), while its gaps are usually too narrow, and its spin splittings have had only one test against measurement (Sakano et al., arXiv:1205.3005)."}, "notes": ["The bands, and so the gap, were made self-consistent with spin–orbit coupling, with no atom moved.", "The crystal has an inversion, which with time reversal keeps every level twofold, so no band's spins are split."], "caution": "Some of these results are doubtful; see the notes after them.", "values": {"r²SCAN_gap_without_the_coupling_eV": 0.68, "r²SCAN_gap_with_the_coupling_eV": 0.63, "valence_top_at": "Γ", "conduction_bottom_at": "Γ", "valence_spin_splitting_meV": 0, "valence_spin_splitting_coefficient_α_eV_Å": 0, "conduction_spin_splitting_meV": 0, "conduction_spin_splitting_coefficient_α_eV_Å": 0}, "structure": {"cell": {"a": 11.262, "b": 3.996, "c": 11.454, "beta": 109.63}, "sites": [["La", "2e", 0.0533, 0.25, 0.2013], ["Sc", "2e", 0.1601, 0.25, 0.5905], ["Sc", "2e", 0.4478, 0.25, 0.3374], ["Sc", "2e", 0.6788, 0.25, 0.9974], ["Se", "2e", 0.1268, 0.25, 0.9662], ["Se", "2e", 0.3892, 0.25, 0.5555], ["Se", "2e", 0.4769, 0.25, 0.1132], ["Se", "2e", 0.7226, 0.25, 0.7661], ["Se", "2e", 0.7948, 0.25, 0.2508], ["Se", "2e", 0.9183, 0.25, 0.5851]], "relaxed_in": "r²SCAN", "starting_structure": "a calculated one from the Alexandria database"}, "ground_state": {"method": "r²SCAN", "program": "dft", "energy_above_hull_meV_per_atom": 36, "magnetic_order": "none"}, "notes_on_the_results": {"notes": ["Without the coupling, the valence edge at Γ has three levels within 572 meV. With it, the second pair of levels there lies 428 meV lower than the first, and the third 743 meV lower. The closest fit to one threefold level has a split-off energy of 376 meV. That doesn't count as a value, since levels so far apart may be unrelated, and fit by chance.", "Without the coupling, the conduction edge isn't a threefold level that lies clear of the other bands, so it gets no split-off energy.", "The remaining notes are on the crystal's structure and ground state.", "At its size, the gap in r²SCAN is typically 20 to 40% too narrow, by our tests, and can be under half the real one."]}, "run_times": {"this_property": ["r²SCAN+SOC single point with band energies (20 atoms, 36 k-points, with a search for the band edges over many further k-points): 50 s on 16 vCPUs (AMD EPYC)."]}}